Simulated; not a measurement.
{"formula": "CsK3S2", "space_group": "P-4m2", "property": "spin–orbit splittings at the band edges", "method": {"name": "r²SCAN with spin–orbit coupling", "program": "dft", "known_error": "In our tests on 11 semiconductors with no atom heavier than tellurium, r²SCAN's split-off energies were typically 5% under the measured ones (in Carrier and Wei, arXiv:cond-mat/0403409), while its gaps are usually too narrow, and its spin splittings have had only one test against measurement (Sakano et al., arXiv:1205.3005)."}, "notes": ["The bands, and so the gap, were made self-consistent with spin–orbit coupling, with no atom moved.", "The remaining notes are on the crystal's structure and ground state.", "The gap in r²SCAN+rVV10 is typically 20 to 30% too narrow, by our tests."], "values": {"r²SCAN_gap_without_the_coupling_eV": 2.39, "r²SCAN_gap_with_the_coupling_eV": 2.39, "valence_top_at": "M", "conduction_bottom_at": "Γ", "valence_spin_splitting_meV": 0, "valence_spin_splitting_coefficient_α_eV_Å": 0.09, "conduction_spin_splitting_meV": 0, "conduction_spin_splitting_coefficient_α_eV_Å": "under 0.05"}, "structure": {"cell": {"a": 5.352, "c": 7.567}, "sites": [["Cs", "1a", 0, 0, 0], ["K", "1b", 0.5, 0.5, 0], ["K", "1c", 0.5, 0.5, 0.5], ["K", "1d", 0, 0, 0.5], ["S", "2g", 0, 0.5, 0.2667]], "relaxed_in": "r²SCAN+rVV10", "starting_structure": "a calculated one from the Open Quantum Materials Database"}, "ground_state": {"method": "r²SCAN+rVV10", "program": "dft", "energy_above_hull_meV_per_atom": 49, "magnetic_order": "none"}, "notes_on_the_results": {"notes": ["Without the coupling, neither edge is a threefold level that lies clear of the other bands, so no split-off energy is given.", "Spins at the valence edge: the band's two branches lie within 1 meV of each other. Near M they part by 2αk, with a linear coefficient α of 0.09 eV Å across [0 0 1] and next to nothing along it. The spins turn the opposite way to k as k goes round the point, in Dresselhaus's pattern. Their component along any one axis makes up at most 50% of their squared length, with each direction of k weighted by its splitting squared. Rashba's pattern makes up 0% of the spins' squared length, with the same weights.", "Spins at the conduction edge: the band's two branches lie within 1 meV of each other. Near Γ they have no splitting that is linear in k, or one with a coefficient under 0.05 eV Å.", "The remaining notes are on the crystal's structure and ground state.", "Another structure of this formula, one from Alexandria in space group Pmc2_1, lies 34 meV per atom below the crystal."]}, "run_times": {"this_property": ["r²SCAN single point, 2 runs (6 atoms): 6 s (36 k-points) and 12 s (245 k-points) on 4 vCPUs (Intel Xeon).", "r²SCAN single point with band energies, 2 runs (6 atoms, 36 k-points): 8 s (bands at 6 k-points) and 18 s (bands at 40 k-points) on 4 vCPUs (Intel Xeon).", "r²SCAN+SOC single point with band energies (6 atoms, 36 k-points, with a search for the band edges over many further k-points): 34 s on 16 vCPUs (Intel Xeon).", "Together these used 12 vCPU-minutes."]}}